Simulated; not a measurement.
{"formula": "TaCuAl", "space_group": "Amm2", "property": "electric field gradients and quadrupole couplings", "method": {"name": "r²SCAN", "program": "dft", "known_error": "In our tests on 74 crystals, 83 quadrupole couplings of various elements lay typically 10% from the measured ones, and within 25% four times in five, though small ones can be far off."}, "notes": ["The gradients are for atoms at rest. Vzz is the tensor's principal value of largest size. A coupling is the size of eQVzz/h, for the isotope's tabulated quadrupole moment Q (Stone, IAEA, INDC(NDS)-0833, 2021). A site's number counts its element's sites in the structure's order.", "Spin–orbit coupling is left out, which can move the gradients at and beside Ta. In our tests it moved some heavy elements' by next to nothing, and Bi's in Bi₂Se₃ by over half."], "structure": {"cell": {"a": 8.024, "b": 5.034, "c": 8.527}, "sites": [["Ta", "4c", 0.1828, 0, 0], ["Ta", "4c", 0.3114, 0, 0.3272], ["Cu", "2a", 0, 0, 0.4923], ["Cu", "2b", 0.5, 0, 0.8244], ["Cu", "4d", 0, 0.2394, 0.2521], ["Al", "4c", 0.2371, 0, 0.668], ["Al", "4e", 0.5, 0.2419, 0.0695]], "relaxed_in": "r²SCAN", "starting_structure": "a calculated one from the Materials Project"}, "values": {"sites": {"Ta1": {"Vzz_1e21_V_per_m2": -3.71, "asymmetry": 0.53, "isotope": "181Ta", "quadrupole_coupling_size_MHz": 284, "highest_NQR_line_MHz": 59.1}, "Ta2": {"Vzz_1e21_V_per_m2": -5.53, "asymmetry": 0.52, "isotope": "181Ta", "quadrupole_coupling_size_MHz": 424, "highest_NQR_line_MHz": 88.3}, "Cu1": {"Vzz_1e21_V_per_m2": -2.53, "asymmetry": 0.07, "Vzz_axis": "along b", "isotope": "63Cu", "quadrupole_coupling_size_MHz": 13.4, "highest_NQR_line_MHz": 6.73}, "Cu2": {"Vzz_1e21_V_per_m2": 3.31, "asymmetry": 0.23, "Vzz_axis": "along c", "isotope": "63Cu", "quadrupole_coupling_size_MHz": 17.6, "highest_NQR_line_MHz": 8.88}, "Cu3": {"Vzz_1e21_V_per_m2": -2.47, "asymmetry": 0.44, "Vzz_axis": "at 54° to its shortest bond (to Cu)", "isotope": "63Cu", "quadrupole_coupling_size_MHz": 13.1, "highest_NQR_line_MHz": 6.77}, "Al1": {"Vzz_1e21_V_per_m2": 1.15, "asymmetry": 0.17, "isotope": "27Al", "quadrupole_coupling_size_MHz": 4.09, "highest_NQR_line_MHz": 1.22}, "Al2": {"Vzz_1e21_V_per_m2": 0.91, "asymmetry": 0.28, "isotope": "27Al", "quadrupole_coupling_size_MHz": 3.22, "highest_NQR_line_MHz": 0.95}}}, "ground_state": {"method": "r²SCAN", "program": "dft", "energy_above_hull_meV_per_atom": 36, "magnetic_order": "none"}, "notes_on_the_results": {"notes": ["By Löwdin's projections, Cu1's d orbitals hold 9.67 electrons, and dxy + dx²−y² − (dxz + dyz)/2 − dz² is 0.00, with z along the axis of Vzz; Cu2's d orbitals hold 9.65 electrons, and dxy + dx²−y² − (dxz + dyz)/2 − dz² is +0.01, with z along the axis of Vzz; Cu3's d orbitals hold 9.66 electrons, and dxy + dx²−y² − (dxz + dyz)/2 − dz² is 0.00, with z along the axis of Vzz. These counts move charge from anions to cations, so they compare only between sites with like neighbours, and to about 0.03 electron. A positive imbalance makes Vzz more positive, but uneven p orbitals, which aren't counted, often outweigh it.", "At Ta1, Ta2, Al1 and Al2, a coarser mesh of k-points may change the gradient by up to a quarter, or by 0.04 × 10²¹ V/m² where it is small.", "The remaining notes are on the crystal's structure and ground state.", "The crystal lies 36 meV per atom above another structure of this formula, one from our own calculations in space group Cmcm."]}, "run_times": {"this_property": ["r²SCAN single point with electric field gradients (12 atoms, 1,080 k-points): 26 s on 16 vCPUs (AMD EPYC).", "r²SCAN single point with electric field gradients (12 atoms, 480 k-points): 45 s on 4 vCPUs (AMD EPYC).", "r²SCAN single point (12 atoms, 480 k-points): 62 s on 4 vCPUs (AMD EPYC).", "Together these used 14 vCPU-minutes."]}}